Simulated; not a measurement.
{"subject": "Segregation of C to the coincidence interface of Ir(111) with TiN(001)", "series": ["Guests at the coincidence interface of Ir(111) with TiN(001), in which the guest changes", "C at the interfaces of Ir (fcc), in which the other material or the faces that meet changes"], "method": "Plane-wave PAW r²SCAN, at a cutoff of 570 eV, with no spin–orbit coupling, zero-point energy or entropy. The periodic cell has 184 sites and one guest for every 1.02 nm² of the interface, 9.8 Å from its images. Its size is fixed, and its second interface, whose atoms are held, is 13.5 Å away across the Ir. The learned potential PET-MAD proposed forms at the interface from 112 starts, and from more in a second search. r²SCAN relaxed 8 of those forms, mostly the likeliest to be lowest. The perfect crystal, in a cell of 108 sites, was searched likewise. The starts had the guest both on sites and in holes, and an atom that it replaces goes to the perfect crystal. A guest beside a vacancy wasn't tried, and a large one may lie lower there. Nor was it tried on the sites of the TiN or inside that, where it may lie lower. Relaxations ran to 0.015 eV/Å, looser than the program's default, on 4 k-points with a Gaussian smearing of 0.25 eV. Each energy is a single point on 25 k-points, at a smearing of 0.15 eV, with a search for lower electronic states, extrapolated to no smearing. In those the program solves a few k-points and interpolates to the rest, which isn't its default, and the search's trials take a coarser mesh. The other cells' meshes are about as dense. The other methods are such single points on r²SCAN's lowest structures, scaled to their own volume of Ir: PBEsol (480 eV, lengths × 0.9959) and RPBE (480 eV, lengths × 1.011). Neighbours are an element's atoms up to 1.25 times as far as its nearest. A segregation energy is a form's energy less that of the guest's lowest form in the perfect crystal, so a negative one means that the interface binds it. Whether the guest would dissolve or precipitate isn't tested.", "known_errors": "In our tests on 6 cases at interfaces, twice the area moved the lowest segregation energy by 0.04 eV on average (8% of the mean size, and at most 0.11 eV), and the change in the work of separation by 0.07 eV on average (8% of the mean size, and at most 0.18 eV). Harder searches on other potentials found a form over 0.05 eV lower, in the bulk or at the interface, in none of 20 random cases, and on the faces in 4 of 20. None of those tests had a compound wire or SiO2. ", "lab_check": "Too few measurements could be compared to pass or fail our segregation energies at interfaces. Against the only one, a loosely measured enthalpy at Al's interface with Al₂O₃, r²SCAN bound the guest too weakly, by 57% of the measured size.", "clean_interface": {"method": "r²SCAN", "surface_cells_of_wire_and_partner": [16, 11], "angle_between_their_shortest_lattice_vectors_deg": 4.3, "wire_strain_percent": 0, "partner_principal_strains_percent": [3.6, 0.3], "wire_thickness_A": 13.5, "partner_thickness_A": 8.8, "wire_atoms_in_a_full_layer": 16, "wire_atoms_added_at_the_interface": 0, "wires_outer_layers": [{"atoms": 16, "spacing_from_the_partners_first_layer_A": 2.41}], "pairs_across_the_interface": {"Ir-N": {"shortest_A": 2.13, "within_2.54_A": {"pairs_per_nm2": 3.9, "mean_A": 2.17}}, "Ir-Ti": {"shortest_A": 2.52, "within_3.61_A": {"pairs_per_nm2": 42.0, "mean_A": 2.97}}}, "work_of_separation_J_m2": 2.15, "work_of_parting_one_layer_within_the_wire_J_m2": 4.03, "found_by": "learned potentials' searches over translations and the number of the wire's atoms, with the lowest forms relaxed in r²SCAN. The orientation and termination were chosen, and the interface was kept sharp."}, "in_the_perfect_crystal": [{"form": "interstitial", "r²SCAN": {"nearest_site_of_the_clean_cell_A": 1.92, "guest_to_neighbours_A": {"Ir": [2.03, 2.03, 2.03, 2.03, 2.03, 2.03]}, "guest_Voronoi_volume_A3": 8.4, "largest_move_of_the_host_A": 0.11, "guest_Bader_charge_e": -0.67}}, {"form": "off its site, with one Ir site left empty 1.9 Å away", "r²SCAN": {"site_without_the_guest": {"neighbours": "12 Ir at a mean 2.72 Å", "Voronoi_volume_A3": 14.2}, "guest_off_that_site_A": 1.86, "guest_to_neighbours_A": {"Ir": [1.99, 1.99, 1.99, 1.99, 2.05]}, "guest_Voronoi_volume_A3": 11.3, "largest_move_of_the_host_A": 0.08, "guest_Bader_charge_e": -0.59, "above_the_lowest_eV": 0.56}}], "at_the_interface": [{"form": "interstitial, on the plane", "such_places_per_nm2": 0.98, "r²SCAN": {"nearest_site_of_the_clean_cell_A": 1.45, "guest_to_neighbours_A": {"N": [1.36]}, "guest_Voronoi_volume_A3": 8.6, "largest_move_of_the_host_A": 0.24, "guest_Bader_charge_e": 0.0, "segregation_energy_eV": -2.37}}, {"form": "interstitial, on the plane", "such_places_per_nm2": 0.98, "r²SCAN": {"nearest_site_of_the_clean_cell_A": 1.42, "guest_to_neighbours_A": {"N": [1.35]}, "guest_Voronoi_volume_A3": 8.6, "largest_move_of_the_host_A": 0.23, "guest_Bader_charge_e": 0.01, "segregation_energy_eV": -2.31}}, {"form": "interstitial, on the plane", "such_places_per_nm2": 0.98, "r²SCAN": {"nearest_site_of_the_clean_cell_A": 1.46, "guest_to_neighbours_A": {"N": [1.36]}, "guest_Voronoi_volume_A3": 8.7, "largest_move_of_the_host_A": 0.38, "guest_Bader_charge_e": -0.03, "segregation_energy_eV": -1.85}}, {"form": "interstitial, on the plane", "such_places_per_nm2": 0.98, "r²SCAN": {"nearest_site_of_the_clean_cell_A": 1.35, "guest_to_neighbours_A": {"N": [1.37]}, "guest_Voronoi_volume_A3": 8.6, "largest_move_of_the_host_A": 0.49, "guest_Bader_charge_e": -0.08, "segregation_energy_eV": -1.46}}, {"form": "interstitial, 0.4 Å from the plane", "such_places_per_nm2": 0.98, "r²SCAN": {"nearest_site_of_the_clean_cell_A": 1.61, "guest_to_neighbours_A": {"Ir": [1.92, 1.94, 1.96], "Ti": [2.04], "N": [2.35, 2.89]}, "guest_Voronoi_volume_A3": 9.7, "largest_move_of_the_host_A": 0.34, "guest_Bader_charge_e": -0.69, "segregation_energy_eV": -1.08}}, {"form": "interstitial, 2.2 Å from the plane", "such_places_per_nm2": 0.98, "r²SCAN": {"nearest_site_of_the_clean_cell_A": 1.86, "guest_to_neighbours_A": {"Ir": [2.0, 2.01, 2.08, 2.09, 2.13, 2.14]}, "guest_Voronoi_volume_A3": 9.0, "largest_move_of_the_host_A": 0.15, "guest_Bader_charge_e": -0.67, "segregation_energy_eV": -0.83}}], "lowest_form": {"segregation_energy_eV": {"r²SCAN": -2.37, "PBEsol": -2.58, "RPBE": -2.2}, "agreement": "The methods agree on the sign. In r²SCAN, PBEsol and RPBE the interface binds the guest. They span 0.38 eV, or 15% of the largest."}, "cohesion": {"method": "The cell is parted between its two materials by 13 Å of vacuum, with a dipole correction, and relaxed. The change in the work of separation is the guest's energy on the faces less that in its lowest form at the interface (Rice and Wang's measure), so a positive one strengthens it and a negative one embrittles it. This is ideal brittle parting, with no plasticity, and it matters only as far as the guest gathers there. r²SCAN relaxed 8 of the potential's forms on the faces. The two materials stay joined at the cell's second interface.", "lab_check": "This sort missed its lab check, of the sign of a guest's effect on adhesion. With the guest in the lowest form that counted on either face, r²SCAN (in some cases r²SCAN+rVV10) had the right sign in 12 of 13 cases where it lowers a measured adhesion, and in 6 of 11 where it raises one (3 of 11 before we found values on oxides' faces unsound, and stopped counting them). With the guest kept on the wire's face those were 9 of 13 and 9 of 11. Most of the measurements are loose, and a bare face can be far more reactive than a real one.", "with_the_guest_on_the_face_of_the_wire": {"form": "added, 1.1 Å beyond the outermost plane of the face of Ir", "r²SCAN": {"guest_to_neighbours_A": {"Ir": [1.93, 1.93, 1.93]}, "largest_move_of_the_host_A": 0.12, "guest_Bader_charge_e": -0.49, "change_in_work_function_eV": 0.03, "segregation_energy_eV": -2.38}, "change_in_work_of_separation_eV_per_guest": {"r²SCAN": -0.02, "PBEsol": 0.38, "RPBE": 0.04}, "at_this_coverage": {"r²SCAN": {"J_m2": 0.0, "percent_of_the_clean_work": -0.1}}, "agreement": "In PBEsol it raises the work of separation of the interface. In r²SCAN and RPBE the value is within 0.05 eV of zero. They span 0.40 eV, or 105% of the largest."}, "with_the_guest_on_the_face_of_the_other_material": {"form": "added, 1.1 Å beyond the outermost plane of the face of TiN", "r²SCAN": {"guest_to_neighbours_A": {"N": [1.28]}, "largest_move_of_the_host_A": 0.14, "guest_Bader_charge_e": 0.08, "change_in_work_function_eV": 0.6, "segregation_energy_eV": -0.47}, "change_in_work_of_separation_eV_per_guest": {"r²SCAN": 1.89, "PBEsol": 2.35, "RPBE": 1.88}, "at_this_coverage": {"r²SCAN": {"J_m2": 0.3, "percent_of_the_clean_work": 13.8}}, "agreement": "The methods agree on the sign. In r²SCAN, PBEsol and RPBE it raises the work of this parting, which isn't the easiest. They span 0.47 eV, or 20% of the largest."}}, "structure": {"about": "The lowest form at the interface, relaxed in r²SCAN, in Å, from the guest outwards. The interface is normal to z.", "cell": [[-2.719, 9.418, 0.0], [-10.875, 0.0, 0.0], [0.257, 1.397, 22.301]], "atoms": "C 0.00 0.00 0.00; N -0.15 0.04 1.35; Ir 0.08 1.54 -1.28; Ir -1.31 -0.88 -1.26; Ir 1.43 -0.88 -1.23; Ti 2.06 -0.42 1.27; Ti -0.58 -2.22 1.02; Ti -2.40 0.37 1.04; Ti 0.09 2.47 1.15; N 2.34 1.74 1.20; N 1.53 -2.51 1.48; Ir -2.65 1.49 -1.30; Ir 2.81 1.51 -0.95; Ti -0.17 0.10 3.37; N -2.63 -1.69 1.44; Ir 0.14 -3.26 -1.30; Ir 0.11 -0.08 -3.53; N -1.90 2.66 1.40; N 1.94 -0.36 3.35; N 0.20 2.22 3.32; N -0.54 -2.08 3.44; N -2.26 0.48 3.38; Ir -3.94 -0.85 -1.25; Ir -1.22 3.85 -1.31; Ir 1.45 3.82 -1.23; Ir -2.55 -3.22 -1.27; N 4.05 -0.81 1.24; Ir 4.17 -0.88 -0.94; Ir -1.25 2.26 -3.52; Ir -2.61 -0.06 -3.51; Ir 2.84 -0.06 -3.34; Ir 1.49 2.29 -3.45; Ti 2.29 1.78 3.32; Ir -1.24 -2.43 -3.51; Ir 2.79 -3.25 -1.25; Ir 1.47 -2.42 -3.46; Ti 1.56 -2.48 3.42; N -0.91 -4.21 1.43; Ti -2.62 -1.68 3.36; N -4.34 0.87 1.40; N 0.50 4.42 1.44; Ti -1.89 2.64 3.37; Ti 1.16 -4.53 1.01; Ti 4.46 1.37 1.15; Ti 3.61 -2.98 1.17; Ti 2.62 3.94 1.14; Ti -3.00 -3.84 1.16; Ti -3.92 2.96 1.12; Ti -4.75 -1.25 1.17; Ti 4.04 -0.79 3.39; Ti -0.87 -4.26 3.37; N -0.18 0.07 5.51; Ti 0.55 4.35 3.44; Ti -4.36 0.92 3.36; Ir -3.93 3.83 -1.30; Ir -5.31 1.49 -1.23; N 4.41 1.35 3.32; Ir -3.97 2.30 -3.51; Ir -3.96 -2.44 -3.43; N 3.66 -2.92 3.41; N 2.66 3.92 3.32; Ir 4.26 3.81 -0.95; Ti 1.97 -0.31 5.46; Ir 4.19 2.27 -3.36; N -3.02 -3.80 3.31; Ir -1.25 0.70 -5.70; Ir 1.50 0.71 -5.64; Ir 4.23 -2.43 -3.32; Ti 0.18 2.21 5.48; N -4.74 -1.24 3.32; Ir 0.13 -1.66 -5.69; Ti -0.53 -2.07 5.55; Ir 0.12 -4.79 -3.52; Ti -2.27 0.47 5.51; N -4.00 3.06 3.31; N -1.54 4.77 3.47; N 2.32 1.80 5.47; N -2.62 -1.64 5.50; N 1.56 -2.51 5.59; Ir -5.33 -0.09 -3.42; N -1.91 2.62 5.54; Ir 0.13 3.07 -5.66; Ir -2.61 -4.77 -3.45; Ir -2.63 -1.66 -5.68; Ir 2.86 -1.64 -5.60; Ir 5.56 -3.26 -0.90; Ir 2.84 -4.77 -3.48; N 5.74 -3.36 1.24; N 4.05 -0.77 5.50; Ir -3.99 0.70 -5.68; Ir -2.61 3.06 -5.71; N -0.91 -4.21 5.51; Ir 2.86 3.07 -5.62; Ir 4.20 0.70 -5.62; Ir -1.26 -4.01 -5.69; N -4.37 0.92 5.51; Ir 1.48 -4.00 -5.68; N 0.56 4.37 5.58; Ti 4.42 1.40 5.44; N -6.14 3.51 1.19; Ti 2.68 3.91 5.45; Ti -3.02 -3.80 5.41; Ti 3.66 -2.94 5.56; Ti -4.75 -1.16 5.44; Ti -4.00 3.01 5.45; Ti 5.73 -3.36 3.35; Ti -1.53 4.79 5.61; Ti -0.21 0.23 7.71; N 1.95 -0.32 7.48; Ti -6.12 3.50 3.33; N 0.22 2.22 7.48; N -0.57 -2.13 7.63; N -2.28 0.43 7.62; Ir -3.97 -4.01 -5.65; Ir 0.13 1.48 -7.85; Ir -1.26 -0.88 -7.87; Ir 1.50 -0.88 -7.84; Ir 5.59 -4.78 -3.33; Ir 5.55 -1.66 -5.63; Ir 4.22 -4.00 -5.62; Ti 1.53 -2.28 7.71; Ti 2.39 1.70 7.68; Ti -2.67 -1.72 7.64; Ir -5.35 3.06 -5.67; Ti -2.01 2.65 7.72; Ir -2.62 1.48 -7.88; Ir 2.85 1.49 -7.86; Ir 0.10 -3.24 -7.87; N 5.75 -3.36 5.46; Ti 0.67 4.20 7.68; Ti 4.15 -0.78 7.71; N -3.02 -3.78 7.34; Ir -1.24 3.83 -7.87; N -4.71 -1.22 7.39; Ir 1.50 3.84 -7.84; N 4.43 1.42 7.57; Ir -3.97 -0.88 -7.92; N -6.11 3.50 5.45; Ti -4.40 0.95 7.71; Ir 2.87 -3.22 -7.82; Ir -2.62 -3.23 -7.92; N -4.05 3.07 7.38; Ir 4.21 -0.87 -7.87; N 3.73 -2.83 7.66; N 2.70 3.97 7.59; N -1.62 4.69 7.68; Ir -3.98 3.84 -7.90; Ir -5.33 1.48 -7.93; Ti -3.72 5.13 7.64; Ir 0.13 -0.11 -10.00; Ir -2.33 -0.22 9.76; Ir -0.97 -2.59 9.71; Ir 0.41 -0.26 10.11; Ti 5.84 -3.29 7.64; Ir 5.57 -3.23 -7.91; Ir -0.94 2.08 10.06; Ir -1.24 2.26 -10.04; Ir 1.49 2.27 -10.03; Ir 1.49 -2.46 -9.99; Ti -6.09 3.58 7.64; Ir -2.60 -0.08 -10.09; Ir 2.84 -0.08 -10.04; Ir 1.74 2.08 10.11; Ir -1.26 -2.44 -10.12; Ir 3.08 -0.27 10.05; Ir 1.76 -2.62 10.15; Ir -3.65 2.09 10.01; Ir 4.48 2.06 9.78; Ir -2.27 4.45 9.76; Ir -3.69 -2.60 9.99; Ir 4.41 -2.62 9.77; Ir -6.68 3.83 -7.92; Ir 0.39 4.44 10.14; Ir -3.95 2.29 -10.13; Ir 3.12 4.43 9.74; Ir -3.95 -2.45 -10.14; Ir 0.10 -4.81 -10.09; Ir 4.18 -2.46 -10.09; Ir -5.06 -0.25 10.00; Ir 4.18 2.24 -10.19; Ir -5.33 -0.10 -10.12; Ir 2.85 -4.80 -10.01; Ir -2.59 -4.79 -10.15; Ir -5.00 4.45 9.99; Ir 5.53 -4.82 -10.18"}, "run_times": ["relaxations with the learned potential PET-MAD, which propose the guest's sites, 4 runs (108 to 184 atoms): 80 to 784 s each on 16 vCPUs (AMD EPYC, Intel Xeon).", "r²SCAN relaxation, 4 runs (108 to 109 atoms): 135 to 255 s each on 8 vCPUs (AMD EPYC).", "r²SCAN single point, with a search for lower electronic states, in the DFT code (108 atoms): 302 s on 16 vCPUs (AMD EPYC).", "r²SCAN single point, with a search for lower electronic states, in the DFT code, 10 runs (108 to 185 atoms): 42 to 91 s each on one H200.", "PBEsol stresses of the perfect crystal, for its lattice, in the DFT code (1 atoms): 5 s on 16 vCPUs (AMD EPYC).", "PBEsol single point, with a search for lower electronic states, in the DFT code, 5 runs (108 to 185 atoms): 21 to 39 s each on one H200.", "RPBE stresses of the perfect crystal, for its lattice, in the DFT code (1 atoms): 5 s on 16 vCPUs (AMD EPYC).", "RPBE single point, with a search for lower electronic states, in the DFT code, 3 runs (109 to 185 atoms): 26 to 46 s each on one H100.", "RPBE single point, with a search for lower electronic states, in the DFT code, 4 runs (108 to 185 atoms): 22 to 42 s each on one H200.", "r²SCAN relaxation, 6 runs (184 to 185 atoms): 15 to 34 s each on one H200.", "r²SCAN relaxation, 7 runs (184 to 185 atoms): 525 to 873 s each on 16 vCPUs (AMD EPYC, Intel Xeon).", "r²SCAN relaxation, 8 runs (184 to 185 atoms): 18 to 46 s each on one H100.", "r²SCAN single point, with a search for lower electronic states, in the DFT code, 2 runs (185 atoms): 54 to 110 s each on one H100.", "PBEsol single point, with a search for lower electronic states, in the DFT code, 2 runs (185 atoms): 32 to 58 s each on one H100."]}